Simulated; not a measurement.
{"formula": "InSbS3", "space_group": "Pnma", "property": "point defect", "of": {"defect": "S vacancy", "site": ["S", "4c", 0.001, 0.25, 0.8833]}, "method": {"name": "HSE06 supercell at one k-point, with the atoms relaxed from where r²SCAN+rVV10 left them after a search in PBEsol, and corrected for its size, with r²SCAN+rVV10's changes of energy in a larger supercell of 120 atoms", "program": "VASP 6.6.1, with our DFT code for the band gap and the permittivities, and pydefect 0.10.1 for the correction", "known_error": "Seven anion vacancies' levels were 0.5 eV from measured ones on average; those tests had no larger supercell and no relaxation in the hybrid."}, "notes": ["VASP then relaxed the perfect cell and six of the defect's structures in HSE06, on the same lattice but without dispersion forces. The perfect cell's atoms moved by up to 0.05 Å, which gained 0.19 eV, and the defect's structures were given the same moves beforehand. The valence-band top is the perfect cell's highest level, moved by r²SCAN's step from its k-point to the true top. The gap of 2.15 eV is HSE06's by our DFT code on r²SCAN's structure, plus the 0.01 eV by which relaxing widened it at the cell's k-point. These values leave out spin–orbit coupling, which narrows the ground state's gap by 0.03 eV.", "Only the nearest neighbours are listed, so longer bonds may be left out. An element's sites are numbered in the order in which the structure lists them.", "The remaining notes are on the crystal's structure and ground state.", "The gap in r²SCAN+rVV10 is typically 20 to 30% too narrow, by our tests."], "caution": "The crystal's structure or ground state is in some doubt; see the notes after the results.", "structure": {"cell": {"a": 9.325, "b": 3.824, "c": 13.277}, "sites": [["In", "4c", 0.1526, 0.25, 0.0438], ["Sb", "4c", 0.0268, 0.25, 0.6505], ["S", "4c", 0.001, 0.25, 0.8833], ["S", "4c", 0.1587, 0.25, 0.484], ["S", "4c", 0.3094, 0.25, 0.2082]], "relaxed_in": "r²SCAN+rVV10", "starting_structure": "a calculated one from the Materials Project"}, "values": {"host_band_gap_eV": 2.15, "stable_charges": [2, 0], "further_charges_may_be_stable": true, "transition_levels": [{"charges": "+2/0", "above_valence_band_eV": 1.69, "below_conduction_band_eV": 0.45}]}, "ground_state": {"method": "r²SCAN+rVV10", "program": "our DFT code", "energy_above_hull_meV_per_atom": 0, "magnetic_order": "none"}, "notes_on_the_results": {"notes": ["Charges from +2 to −2 were calculated, in a supercell of 60 atoms whose images lie 10.1 Å apart. There, at one mean-value k-point, away from Γ, VASP relaxed 35 defect structures with PBEsol, and then, with r²SCAN+rVV10, the best at each charge that the defect held. A relaxation stops, often at its first step in the second functional, once it is predicted to gain under 4 meV more in the first or 8 meV in the second, and that gain is counted. One that runs out of steps may have up to 50 meV left. The size correction (after Kumagai and Oba) uses a static permittivity of 16 to 37 by axis. Each of three sites of S had its own search through the charges. The numbers here are for the site S1, on which the defect costs least in r²SCAN+rVV10, to within 0.1 eV, in mid-gap.", "With r²SCAN+rVV10, VASP also relaxed the states that are stable or nearly so in a larger supercell, of 120 atoms whose images lie 14.8 Å apart, and corrected them likewise. That changed their energies by −0.04 eV at +2, −0.03 eV at +1, −0.07 eV at 0, −0.12 eV at −1 and −0.11 eV at −2. HSE06 wasn't run in that cell, and its energies at those charges are given the same changes.", "As the Fermi level rises through the gap, the defect's charge seems to go from +2 to 0. (+2/0) lies 1.69 eV above the valence-band top and 0.45 eV below the conduction-band bottom. It takes more than one electron at once (negative U), and there the charge +1 lies 0.18 eV higher.", "Counting from the valence-band top, the study from r²SCAN+rVV10's energies, in HSE06's gap of 2.14 eV on r²SCAN's structure, has (+2/0) at 1.63 eV.", "At a charge of +2, its 3 nearest In (at first 2.56 Å away) move about 0.35 Å outwards. At a charge of 0, its 3 nearest In (at first 2.56 Å away) move by up to 0.2 Å outwards and 0.7 Å inwards.", "At a charge of −2 it can rearrange, but the best such structure that was found misses being stable by 0.24 eV where it comes nearest: one In atom nearby moves 1.4 Å towards the site, and then has 3 S at 2.65 to 2.74 Å and 1 In at 3.09 Å.", "The defect's own relaxation in HSE06 gained 0.02 eV at +2, 0.02 eV at +1, 0.03 eV at 0, 0.07 eV at −1 and 0.05 eV at −2.", "The following capture's numbers are only for information, and aren't settled, since one of its two states isn't counted as stable. At a charge of 0 the defect can capture a hole from the valence-band top, which frees 1.51 eV. The atoms then move, by 6.5 amu^½ Å in mass-weighted distance, and give 0.80 eV to phonons, so the emission peaks at 0.70 eV. Of that relaxation, 0.13 eV is the correction for the cell's size, mostly for the ions' polarisation beyond it. The motion and its forces are only those within the cell. By the forces that set off that motion, the phonons' mean energy is 19 meV, and so the Huang–Rhys factor is 41. That makes the band 0.29 eV wide at half its height in the cold, and 0.49 eV at 300 K. The two states' parabolas cross 0.15 eV up, which is the classical barrier to capture without light. Any error in HSE06's gap passes into these energies. This capture is at the level (+1/0), 1.51 eV above the valence-band top and 0.64 eV below the conduction-band bottom. That isn't among the levels above, since the state at a charge of +1 misses being stable by 0.18 eV where it comes nearest. In that state, with one unpaired electron and 48% of the atoms' spin on one In, its 3 nearest In (at first 2.56 Å away) move by up to 0.3 Å outwards and 0.1 Å inwards.", "The levels on the other sites are only for information, and are from r²SCAN+rVV10's energies in the first supercell, counted from HSE06's valence-band top. On S2 it costs 0.08 eV more in mid-gap, and has (+2/0) at 1.52 eV. On S3 it costs 0.24 eV more in mid-gap, and has (+2/0) at 1.24 eV; (0/−2) at 1.77 eV. Another site is within 0.1 eV of the cheapest somewhere in the gap, and its donor, acceptor and deepest levels may differ from the reported site's by over 0.25 eV, so the real crystal may have both sites' levels.", "The study in r²SCAN has these doubts, which the hybrid hasn't tested. A separate search, for the crystal's doping limits, found this defect lower in the first supercell, with a formation energy at the valence-band top of 3.25 eV at a charge of −1 and 4.95 eV at −2, though perhaps on another site. So a stable charge or a level may be missing or wrong here.", "The remaining notes are on the crystal's structure and ground state.", "Learned potentials relaxed some other structures of this formula and put them higher, and DFT didn't calculate them, so one may still be lower."]}, "run_times": {"this_property": ["Our DFT code, r²SCAN single point, 2 runs (20 atoms): 11 s (20 k-points) and 27 s (84 k-points) on 4 vCPUs (AMD EPYC).", "Our DFT code, r²SCAN single point with band energies, 2 runs (20 atoms, 20 k-points): 8 s (bands at 24 k-points) and 14 s (bands at 67 k-points) on 16 vCPUs (AMD EPYC).", "Our DFT code, r²SCAN single point with band energies (20 atoms, 48 k-points, bands at 4 k-points): 20 s on 4 vCPUs (AMD EPYC).", "Our DFT code, HSE06 single point with band energies (20 atoms, 24 k-points, bands at 7 k-points): 4.7 min on 16 vCPUs (AMD EPYC).", "Our DFT code, r²SCAN DFPT Γ-point phonons, permittivity and Born charges with their ground state (20 atoms, 36 k-points, further k-points of its own for the field's response): 95 s on 16 vCPUs (AMD EPYC).", "pydefect, finite-size charge corrections, 57 runs: 2 to 9 s each on 4 vCPUs, summing to 2.8 min.", "Its runs, timed or not, include those on the perfect crystal, and the semilocal search for the defect's structures."]}}